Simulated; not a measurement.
{"formula": "SrPt2InGe", "space_group": "P2_1/m", "property": "Bader charges", "method": {"name": "r²SCAN, with Bader's analysis of the density", "program": "our DFT code", "known_error": "In our tests on over 100 crystals, our DFT code's and VASP's mean charges of an element differed by 0.01 e in the median, and by about 0.3 e at most, in perchlorates, where our DFT code's match a calculation with all the electrons."}, "notes": ["Sites are numbered by element in the order of the structure's list, and are given only where an element's atoms differ by 0.05 e or more.", "A Bader charge is not an oxidation state: in a salt it's usually smaller, and in an alloy it also counts how the atoms share the space.", "Our own script averages the atoms' charges, and gives any maximum of the density on a bond between two like atoms of a non-metal or metalloid to those atoms.", "Electrons between the atoms, as in an electride, count as an atom's unless the density has a maximum there.", "The values leave out spin–orbit coupling."], "structure": {"cell": {"a": 4.58, "b": 4.477, "c": 10.411, "beta": 90.75}, "sites": [["Sr", "2e", 0.2502, 0.25, 0.235], ["Pt", "2e", 0.2582, 0.25, 0.6538], ["Pt", "2e", 0.7971, 0.25, 0.0052], ["In", "2e", 0.7532, 0.25, 0.502], ["Ge", "2e", 0.2857, 0.25, 0.8904]], "relaxed_in": "r²SCAN", "starting_structure": "a calculated one from the Open Quantum Materials Database"}, "values": {"mean_charges_e": {"Sr": 1.45, "Pt": -1.14, "In": 0.44, "Ge": 0.38}, "charges_of_unlike_sites_e": {"Pt1": -1.38, "Pt2": -0.89}, "mean_basin_volumes_Å3": {"Sr": 18.2, "Pt": 26.0, "In": 20.5, "Ge": 16.1}}, "ground_state": {"method": "r²SCAN", "program": "our DFT code", "energy_above_hull_meV_per_atom": 0, "magnetic_order": "none"}, "run_times": {"this_property": ["Our DFT code, r²SCAN single point with Bader charges (10 atoms, 432 k-points): 17 s on 16 vCPUs (AMD EPYC)."]}}